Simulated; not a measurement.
{"formula": "CuS", "space_group": "P6_3/mmc", "property": "the formation energy and the cohesive energy", "method": {"name": "the RPA on formation and cohesion, starting from the crystal as relaxed in r²SCAN", "program": "VASP 6.6.1", "as_run": ["VASP calculated the energy by the RPA, with exact exchange, on r²SCAN's orbitals, for the structure that r²SCAN relaxed, and moved no atom."], "by_quantity": ["formation energy, cohesive energy: RPA"], "in_general": "Exact exchange plus correlation in the random-phase approximation (RPA), on r²SCAN's orbitals, for the relaxed crystal, its elements and most free atoms, without vibrations. It takes metals and magnets. In our tests it missed 41 measured formation enthalpies by 0.05 eV per atom on average, and r²SCAN by 0.07. Twelve light insulators' cohesive energies were 0.1 to 0.4 eV per atom below the measurements in Goldzak et al. (2022). VASP gives the exchange and correlation energies. In a second check, our DFT code repeats them for the crystal and most elements, but no free atom. Our own scripts combine and extrapolate runs with several cutoffs, k-meshes, boxes and frozen cores.", "caveats": ["The error is judged from the changes with the k-mesh and from tests against a second program. The cohesive energy's error also has an allowance for the free atoms, which is largest, and partly a guess, for an open d shell. Both errors leave out the RPA's own error.", "The RPA's orbitals, r²SCAN's and not PBEsol's, were chosen here partly because they matched measured energies and volumes slightly better, in tests that may have included this crystal."]}, "notes": ["VASP calculated the energy by the RPA, with exact exchange, on r²SCAN's orbitals, for the structure that r²SCAN relaxed, and moved no atom.", "The error is judged from the changes with the k-mesh and from tests against a second program. The cohesive energy's error also has an allowance for the free atoms, which is largest, and partly a guess, for an open d shell. Both errors leave out the RPA's own error. Between two forms of one formula the elements cancel, which usually leaves an error of 0.01 to 0.025 eV per atom. The calculations went as far as 32 k-points for CuS, with reduced cutoffs on the finest mesh."], "values": {"formation_energy_by_the_RPA_in_eV_per_atom": -0.26, "cohesive_energy_by_the_RPA_in_eV_per_atom": 3.25}, "structure": {"cell": {"a": 3.771, "c": 16.34}, "sites": [["Cu", "2c", "1/3", "2/3", 0.25], ["Cu", "4f", "1/3", "2/3", 0.6071], ["S", "2d", "1/3", "2/3", 0.75], ["S", "4e", 0, 0, 0.0643]], "relaxed_in": "r²SCAN", "starting_structure": "a measured one from the Crystallography Open Database"}, "notes_on_the_results": {"notes": ["Formation energy by the RPA: −0.26 ± 0.03 eV per atom, from fcc Cu (space group Fm-3m) and orthorhombic S₈ (space group Fddd), whose energies were found beforehand. That form of S is over our size limit for this set-up of the RPA, so its energy is taken as that of rhombohedral S₆ (space group R-3), less the 40 meV per atom by which r²SCAN+rVV10 puts that above it. Solid Cu and S are as r²SCAN+rVV10 relaxed them.", "r²SCAN itself gives a formation energy of −0.285 eV per atom.", "Cohesive energy by the RPA: 3.25 ± 0.07 eV per atom, from free atoms, without zero-point motion. For comparison, it gives 3.26 for fcc Cu and 2.73 for orthorhombic S₈, in eV per atom.", "r²SCAN itself gives a cohesive energy of 3.71 eV per atom. On the same structure as the RPA, exact exchange alone gives 0.8 eV per atom."], "on_the_method": {"uncertainty_of_the_calculation": {"formation energy": "0.03 eV per atom", "cohesive energy": "0.07 eV per atom"}}}, "run_times": {"this_calculation": ["Choice of k-meshes: 1 s on 4 vCPUs (Intel Xeon).", "VASP, r²SCAN ground state (12 atoms, 1,944 k-points): 13 min on 16 vCPUs (Intel Xeon).", "VASP, RPA@r²SCAN total energy with its ground state (12 atoms, 9 k-points, 540 eV cutoff, all bands, 360 eV response cutoff): 3.9 h on 32 vCPUs (Intel Xeon).", "VASP, RPA@r²SCAN total energy at reduced cutoffs with its ground state (12 atoms, 9 k-points, 400 eV cutoff, bands to 213 eV, 145 eV response cutoff): 9.6 min on 16 vCPUs (AMD EPYC).", "VASP, RPA@r²SCAN total energy at reduced cutoffs with its ground state, 2 runs (12 atoms, 400 eV cutoff, bands to 213 eV, 145 eV response cutoff): 17 min (16 k-points) and 54 min (32 k-points) on 32 vCPUs (AMD EPYC).", "Together these used 168 vCPU-hours."]}}